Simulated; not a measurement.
{"film": "amorphous HfSiO₄", "guest": "Ru", "charge": "+2", "method": "Plane-wave PAW DFT in our DFT code, at Γ, in fixed periodic cells with one added atom of the guest. Many starts were proposed by a learned potential, and r²SCAN found every structure here, with a cutoff of 330 eV, coarse grids and a held total spin. Energies are single points at those structures, with a free spin and the program's search for lower electronic states, in r²SCAN, r²SCAN+rVV10 and PBEsol at 570 eV, and in HSE06 and DD-PBE0 at 510 eV. (The cutoffs are smooth, and the program's warnings quote their upper ends, 10% higher.) Another method may prefer another site, spin or path than r²SCAN's. DD-PBE0 is PBE0 with 1/ε∞ of exact exchange, here 0.33. A full shell with a wide gap was tested for a magnetic state only in r²SCAN. There is no spin–orbit coupling, and no thermal or zero-point term. A cell's highest filled and lowest empty Kohn–Sham levels are given where they lie at the guest, shifted for its images, which can put them outside the gap.", "cells": "The film is modelled by 6 periodic cells, with no surface, which were chosen from 8 for a low energy, a wide gap and few dangling bonds. First the learned potential PET-MAD-S 1.6 quenched them from the melt at a median rate of about 70 K/ps, with springs to keep hot anions from pairing. r²SCAN, in an earlier build of our DFT code, then aged each by keeping whichever of over 100 local disturbances lowered it, and r²SCAN+rVV10 relaxed it to zero stress. This record uses 3 of them.", "check_against_measurements": "This film and charge haven't been checked. In the method's main check, which it missed, singly charged ions' barriers in SiO₂ and As₂Se₃ were about a quarter too low. Six looser comparisons were from 56% too low to 31% too high, and four disputed or doubtful measurements were missed by factors of 2 to 9.", "known_errors": "Cells' barriers scatter by a median 21% of their mean. A missed chain leaves a barrier too high, and a missed site too low. Searched twice as hard from another seed, 11 barriers under 2.8 eV moved by a mean of 7% (37% at worst). Higher ones are usually too high: 11 moved by a mean of 12% (39% at worst), mostly downwards. The RPA, at r²SCAN's structures, differed from 113 full shells' barriers by a mean of 4%, and VASP's r²SCAN from 14 barriers by 1%. In cells four times as large, 9 barriers at charge +1 moved by a mean of 1.4%, and 3 other saddles weren't found again. Real films have rarer and deeper traps, and other defects, than a few small cells do.", "film_alone": {"atoms_in_a_cell": {"Hf": 18, "O": 72, "Si": 18}, "density_g_per_cm3": 5.52, "r²SCAN_permittivity_at_Γ_as_a_median_of_three_cells": {"static": 8.7, "optical": 3.03}, "gap_at_Γ_eV": {"r²SCAN": 4.81, "r²SCAN+rVV10": 4.77, "PBEsol": 4.25, "HSE06": 5.96, "DD-PBE0": 7.52}}, "definitions": "A cell's barrier is the highest top on the lowest chain of hops found that takes the guest from its lowest site to a site at least 10 Å away, and counts from the lowest site. The search, in r²SCAN, pulled the guest from the low sites in many directions, ran elastic bands between some of them, converged the saddles that mattered, and relaxed to both sides of each. The other methods were run only at the first site and r²SCAN's one or two highest tops, so they can miss their own highest. It's that atom's own barrier, with no field and no other defect. The charge is the whole cell's, and the barrier has no correction for its images. The film's strain energy is that of its atoms as they stand, with the guest taken away, over the untouched film. Its lasting change compares the last site with the first, each emptied and relaxed. Two of the film's atoms count as bonded up to 0.33 Å over their covalent radii's sum, unless both are Si, Ge, B or P and they share two or more N, O or C neighbours. A bond is listed as broken or made only if their distance also changes by over 0.5 Å, and a metal's contacts with metals, Si or Ge aren't listed.", "this_charge's_mean_energy_over_the_stablest_at_mid-gap_eV": {"r²SCAN": 0.03, "HSE06": 0.0}, "mean_barrier_eV": {"r²SCAN": 1.98, "r²SCAN+rVV10": 1.96, "PBEsol": 1.79, "HSE06": 2.09, "DD-PBE0": 2.17}, "methods_spread_percent_of_r²SCAN's": 19, "methods_agree_on_the_cells'_order": false, "rates": {"about": "log₁₀ of the rate a second of such a move, from each method's mean barrier, with an assumed prefactor of 10¹³ a second, no field, and the film and the charge unchanged. An error of 0.2 eV is 1.5 powers of ten at 400 °C.", "100 °C": {"r²SCAN": -13.7, "r²SCAN+rVV10": -13.5, "PBEsol": -11.2, "HSE06": -15.2, "DD-PBE0": -16.3, "r²SCAN's_slowest_and_fastest_cells": [-18.1, -10.9]}, "400 °C": {"r²SCAN": -1.8, "r²SCAN+rVV10": -1.7, "PBEsol": -0.4, "HSE06": -2.6, "DD-PBE0": -3.2, "r²SCAN's_slowest_and_fastest_cells": [-4.2, -0.2]}}, "by_cell": {"cell 1": {"search": "393 pulls and 15 bands met 150 sites and 29 converged saddles, in 12,433 force calls, of which the last 3,764 gained little or nothing.", "barrier_eV": {"r²SCAN": 1.86, "r²SCAN+rVV10": 1.87, "PBEsol": 2.01, "HSE06": 2.03, "DD-PBE0": 2.08}, "r²SCAN": {"lowest_site": {"film's_bonds_changed": {"broken": {"Hf–O": 4}, "made": {"Hf–O": 5}}, "neighbours_Å": "O 1.94, O 2.04, O 2.20, O 2.26, O 2.28", "guest's_Bader_charge_e": 1.14, "cell's_moment_μB": 2.0, "guest's_Hirshfeld_moment_μB": 1.68, "highest_filled_level": {"over_the_film's_valence_edge_eV": 1.28, "share_on_the_guest": 0.72}, "lowest_empty_level": {"over_the_film's_valence_edge_eV": 2.86, "share_on_the_guest": 0.75}, "film's_strain_energy_eV": 2.54, "atoms_within_3.6_Å_of_the_guest_xyz": "O 1.08 1.44 -0.74; O -1.10 -1.39 1.01; O 0.70 0.67 1.98; O 1.86 -1.21 0.39; O -0.06 -0.59 -2.20; Hf 1.55 2.29 1.10; Hf -1.02 -0.20 2.80; Si -1.03 -2.84 0.25; Hf 1.50 0.72 -2.62; O -1.56 -2.61 -1.25; Si -1.05 -1.88 -2.59; Si 1.94 -2.79 -0.06; Hf 2.46 -0.72 2.30; O 0.48 -3.42 0.25; O -1.77 1.87 2.48"}, "highest_top": {"distance_from_the_lowest_site_Å": 9.4, "film's_bonds_changed_since_then": {"broken": {"Hf–O": 6, "Si–O": 1}, "made": {"Hf–O": 4}}, "neighbours_Å": "O 2.10, O 2.12, O 2.14, O 2.17, O 2.52, Hf 3.09", "guest's_Bader_charge_e": 1.14, "cell's_moment_μB": 2.0, "guest's_Hirshfeld_moment_μB": 1.69, "highest_filled_level": {"over_the_film's_valence_edge_eV": 0.56, "share_on_the_guest": 0.7}, "lowest_empty_level": {"over_the_film's_valence_edge_eV": 1.76, "share_on_the_guest": 0.6}, "film's_strain_energy_eV": 2.77, "atoms_within_3.6_Å_of_the_guest_xyz": "O 0.56 -1.75 1.01; O 0.49 1.26 -1.64; O -1.32 -0.63 -1.57; O -0.10 1.22 1.79; O 2.50 0.08 0.36; Hf 0.33 -0.56 -2.81; O -2.88 0.69 0.22; Hf 1.88 1.65 1.76; Hf -2.75 -1.12 0.85; O -1.82 -0.63 2.49; O -1.69 -2.74 0.17; Si -1.19 0.78 2.98; Si -0.30 -3.19 0.95; O 0.28 -2.51 -2.31; O 1.67 2.97 0.34; Si -0.33 2.51 -2.33; Hf 2.60 -1.72 1.60; O 2.05 -0.13 2.95"}, "hops": [{"top_eV": 0.58, "neighbours_at_the_top_Å": "O 1.96, O 2.11, O 2.23", "next_site_eV": 0.29, "neighbours_there_Å": "O 2.01, O 2.17, O 2.19, O 2.24, O 2.58", "guest_moves_Å": 1.7, "film's_largest_move_Å": 0.8, "lesser_sites_passed": 1}, {"top_eV": 1.08, "neighbours_at_the_top_Å": "O 2.13, O 2.15, O 2.27, O 2.32, O 2.56", "next_site_eV": 0.14, "neighbours_there_Å": "O 2.04, O 2.06, O 2.21, O 2.23, O 2.60, O 2.68", "guest_moves_Å": 3.9, "film's_largest_move_Å": 0.4, "lesser_sites_passed": 3}, {"top_eV": 1.02, "neighbours_at_the_top_Å": "O 2.00, O 2.09, O 2.21, O 2.40, O 2.58, O 2.62", "next_site_eV": 0.07, "neighbours_there_Å": "O 2.01, O 2.07, O 2.08, O 2.32, O 2.52", "guest_moves_Å": 2.1, "film's_largest_move_Å": 0.5, "lesser_sites_passed": 2}, {"top_eV": 0.36, "neighbours_at_the_top_Å": "O 2.06, O 2.28, O 2.29, O 2.46, O 2.64", "next_site_eV": 0.28, "neighbours_there_Å": "O 2.06, O 2.07, O 2.27, O 2.28", "guest_moves_Å": 2.1, "film's_largest_move_Å": 0.5, "lesser_sites_passed": 1}, {"top_eV": 1.86, "neighbours_at_the_top_Å": "O 2.10, O 2.12, O 2.14, O 2.17, O 2.52, Hf 3.09", "next_site_eV": 1.23, "neighbours_there_Å": "O 2.04, O 2.06, O 2.10, O 2.20, Hf 2.67", "guest_moves_Å": 3.6, "film's_largest_move_Å": 0.4, "lesser_sites_passed": 2}, {"top_eV": 1.86, "neighbours_at_the_top_Å": "O 2.02, O 2.05, O 2.19, O 2.23, Hf 2.66, O 2.70", "next_site_eV": 1.17, "neighbours_there_Å": "O 2.02, O 2.03, O 2.07, O 2.11, Hf 2.69", "guest_moves_Å": 2.0, "film's_largest_move_Å": 0.7, "lesser_sites_passed": 1}], "film's_bonds_changed_at_the_end": {"broken": {"Hf–O": 1, "Si–O": 1}, "made": {"Hf–O": 3}}, "lasting_change_in_the_film_eV": -0.28}}, "cell 2": {"search": "367 pulls and 12 bands met 114 sites and 32 converged saddles, in 10,600 force calls, of which the last 4,164 gained little or nothing.", "barrier_eV": {"r²SCAN": 1.77, "r²SCAN+rVV10": 1.74, "PBEsol": 1.5, "HSE06": 1.86, "DD-PBE0": 1.92}, "r²SCAN": {"lowest_site": {"film's_bonds_changed": {"broken": {"Hf–O": 3}, "made": {"Hf–O": 2}}, "neighbours_Å": "O 2.07, O 2.07, O 2.16, O 2.29", "guest's_Bader_charge_e": 1.23, "cell's_moment_μB": 2.0, "guest's_Hirshfeld_moment_μB": 1.82, "highest_filled_level": {"over_the_film's_valence_edge_eV": 1.27, "share_on_the_guest": 0.78}, "lowest_empty_level": {"over_the_film's_valence_edge_eV": 2.71, "share_on_the_guest": 0.82}, "film's_strain_energy_eV": 2.6, "atoms_within_3.6_Å_of_the_guest_xyz": "O -1.75 -0.74 0.83; O -1.23 1.42 -0.88; O 1.63 0.91 -1.09; O 1.43 -1.26 1.27; O -0.25 0.06 -2.87; Si -1.49 1.09 -2.47; Hf -3.03 0.88 0.03; O -1.40 -2.42 -1.60; Si 2.79 1.67 -0.21; O 3.08 0.77 1.12; Si 0.94 -2.77 1.78; Si 3.03 -0.78 1.50"}, "highest_top": {"distance_from_the_lowest_site_Å": 5.9, "film's_bonds_changed_since_then": {"broken": {"Hf–O": 1}, "made": {"Hf–O": 2}}, "neighbours_Å": "O 2.00, O 2.03, O 2.23, O 2.26", "guest's_Bader_charge_e": 1.11, "cell's_moment_μB": 2.0, "guest's_Hirshfeld_moment_μB": 1.75, "highest_filled_level": {"over_the_film's_valence_edge_eV": 0.7, "share_on_the_guest": 0.79}, "lowest_empty_level": {"over_the_film's_valence_edge_eV": 2.01, "share_on_the_guest": 0.82}, "film's_strain_energy_eV": 2.24, "atoms_within_3.6_Å_of_the_guest_xyz": "O -1.26 0.99 -1.20; O 1.37 0.92 -1.19; O 1.21 -1.70 -0.78; O -2.09 -0.36 0.77; Si -2.70 0.66 -0.42; Hf 2.90 -0.33 -0.24; Hf 0.18 2.38 -1.75; O 2.60 0.60 1.42; O -1.37 -2.82 0.43; O -0.58 3.06 0.59; Si -2.34 -1.91 1.32; Hf 0.47 -3.36 0.23; O -0.22 1.99 2.88; O 1.04 -2.71 2.04"}, "hops": [{"top_eV": 1.22, "neighbours_at_the_top_Å": "O 2.00, O 2.09, O 2.45, O 2.61", "next_site_eV": 0.29, "neighbours_there_Å": "O 2.00, O 2.05, O 2.11, O 2.14", "guest_moves_Å": 5.2, "film's_largest_move_Å": 0.6, "lesser_sites_passed": 3}, {"top_eV": 1.54, "neighbours_at_the_top_Å": "O 1.95, O 2.05, O 2.26, O 2.33, Si 2.53, O 2.54", "next_site_eV": 0.88, "neighbours_there_Å": "O 2.03, O 2.03, O 2.13, O 2.26, O 2.52", "guest_moves_Å": 2.1, "film's_largest_move_Å": 0.5}, {"top_eV": 1.77, "neighbours_at_the_top_Å": "O 2.00, O 2.03, O 2.23, O 2.26", "next_site_eV": 0.68, "neighbours_there_Å": "O 1.94, O 2.02, O 2.03, O 2.10", "guest_moves_Å": 2.2, "film's_largest_move_Å": 0.7, "lesser_sites_passed": 1}, {"top_eV": 1.51, "neighbours_at_the_top_Å": "O 1.94, O 2.05, O 2.16, O 2.21, O 2.66", "next_site_eV": 0.76, "neighbours_there_Å": "O 2.04, O 2.04, O 2.31, O 2.31, O 2.44, O 2.72", "guest_moves_Å": 1.4, "film's_largest_move_Å": 0.6, "lesser_sites_passed": 2}, {"top_eV": 1.3, "neighbours_at_the_top_Å": "O 2.12, O 2.13, O 2.19, O 2.40, O 2.66", "next_site_eV": 0.77, "neighbours_there_Å": "O 2.10, O 2.13, O 2.14, O 2.14", "guest_moves_Å": 1.3, "film's_largest_move_Å": 1.0, "lesser_sites_passed": 1}, {"top_eV": 1.44, "neighbours_at_the_top_Å": "O 2.08, O 2.13, O 2.33, O 2.67", "next_site_eV": 1.19, "neighbours_there_Å": "O 1.99, O 2.10, O 2.17, O 2.33, O 2.53", "guest_moves_Å": 3.4, "film's_largest_move_Å": 1.0, "lesser_sites_passed": 2}], "film's_bonds_changed_at_the_end": {"broken": {"Hf–O": 2}, "made": {"Hf–O": 3}}, "lasting_change_in_the_film_eV": 0.0}}, "cell 3": {"search": "150 pulls and 2 bands met 45 sites and 11 converged saddles, in 4,773 force calls, of which the last 3,844 gained little or nothing.", "barrier_eV": {"r²SCAN": 2.3, "r²SCAN+rVV10": 2.27, "PBEsol": 1.86, "HSE06": 2.39, "DD-PBE0": 2.5}, "r²SCAN": {"lowest_site": {"film's_bonds_changed": "none", "neighbours_Å": "O 2.14, O 2.15, O 2.34, O 2.40", "guest's_Bader_charge_e": 1.36, "cell's_moment_μB": 4.0, "guest's_Hirshfeld_moment_μB": 3.39, "highest_filled_level": {"over_the_film's_valence_edge_eV": 0.64, "share_on_the_guest": 0.88}, "lowest_empty_level": {"over_the_film's_valence_edge_eV": 2.05, "share_on_the_guest": 0.81}, "film's_strain_energy_eV": 1.92, "atoms_within_3.6_Å_of_the_guest_xyz": "O -0.37 0.85 -1.93; O -0.34 -0.61 2.03; O 2.08 -1.08 -0.04; O 0.12 -1.85 -1.52; O -2.20 1.35 0.92; Si 1.70 -2.15 -1.24; O 0.39 2.93 -0.68; O 0.30 2.22 2.16; Hf -1.24 1.22 2.65; Si 0.02 2.43 -2.18; Hf -0.95 -0.98 -3.02; Si 0.51 -1.03 3.38"}, "highest_top": {"distance_from_the_lowest_site_Å": 6.7, "film's_bonds_changed_since_then": {"broken": {"Hf–O": 1}, "made": {"Hf–O": 1}}, "neighbours_Å": "O 1.99, O 2.12, O 2.22, O 2.44, Hf 2.71", "guest's_Bader_charge_e": 1.23, "cell's_moment_μB": 4.0, "guest's_Hirshfeld_moment_μB": 3.22, "highest_filled_level": {"over_the_film's_valence_edge_eV": 0.21, "share_on_the_guest": 0.71}, "lowest_empty_level": {"over_the_film's_valence_edge_eV": 1.5, "share_on_the_guest": 0.84}, "film's_strain_energy_eV": 3.28, "atoms_within_3.6_Å_of_the_guest_xyz": "O -1.19 1.17 -1.08; O 1.20 0.16 1.74; O 0.62 -1.64 -1.36; O 1.41 0.95 -1.74; Hf -0.04 -0.01 -2.71; Si 2.56 -0.72 1.41; O 2.06 -2.12 0.79; Si -2.60 1.79 -0.50; Hf -0.13 0.88 3.11; O -1.68 -0.22 2.80; Si 1.73 -2.72 -0.70; O -3.26 0.62 0.40; O 3.36 0.05 0.27; O -2.07 -0.45 -2.86"}, "hops": [{"top_eV": 0.6, "neighbours_at_the_top_Å": "O 2.00, O 2.07, O 2.51", "next_site_eV": 0.22, "neighbours_there_Å": "O 2.04, O 2.08, O 2.15", "guest_moves_Å": 2.0, "film's_largest_move_Å": 0.4}, {"top_eV": 0.82, "neighbours_at_the_top_Å": "O 2.01, O 2.07, O 2.17", "next_site_eV": 0.08, "neighbours_there_Å": "O 2.16, O 2.19, O 2.28, O 2.47, O 2.49", "guest_moves_Å": 3.2, "film's_largest_move_Å": 0.5}, {"top_eV": 2.3, "neighbours_at_the_top_Å": "O 1.99, O 2.12, O 2.22, O 2.44, Hf 2.71", "next_site_eV": 0.92, "neighbours_there_Å": "O 2.12, O 2.13, O 2.26, O 2.63", "guest_moves_Å": 4.6, "film's_largest_move_Å": 0.5, "lesser_sites_passed": 1}, {"top_eV": 1.42, "neighbours_at_the_top_Å": "O 2.09, O 2.23, O 2.34, O 2.59", "next_site_eV": 0.79, "neighbours_there_Å": "O 2.13, O 2.17, O 2.31, O 2.32, O 2.57", "guest_moves_Å": 2.4, "film's_largest_move_Å": 0.4}], "film's_bonds_changed_at_the_end": "none", "lasting_change_in_the_film_eV": 0.0}}}, "run_times": ["further relaxations at one charge, in r²SCAN at the searches' cutoff, in our DFT code, 3 runs (109 atoms): 239 to 273 s each on one H200.", "a stretch of the search for hops, in r²SCAN at the searches' cutoff, in our DFT code, 4 runs (109 atoms): 786 to 4,216 s each on one H200.", "bands that could complete a lower chain, in r²SCAN at the searches' cutoff, in our DFT code, 3 runs (109 atoms): 84 to 172 s each on one H100.", "a stretch of the search for hops, in r²SCAN at the searches' cutoff, in our DFT code (109 atoms): 1,632 s on one H100.", "single points in r²SCAN, with the search for lower states, in our DFT code, 10 runs (108 to 109 atoms): 86 to 1,709 s each on 8 vCPUs (AMD EPYC).", "single points in r²SCAN, then r²SCAN+rVV10, then PBEsol, with the search for lower states, in our DFT code, 7 runs (109 atoms): 353 to 725 s each on 8 vCPUs (AMD EPYC).", "single points in HSE06, then DD-PBE0, with the search for lower states, in our DFT code, 7 runs (109 atoms): 59 to 72 s each on one H200.", "relaxations of the film with the guest taken out, in r²SCAN at the searches' cutoff, in our DFT code, 3 runs (108 atoms): 270 to 453 s each on 4 vCPUs (AMD EPYC)."]}